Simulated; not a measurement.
{"formula": "Sc4Ru3Al", "space_group": "R-3m", "property": "surface energy and work function", "of": {"face": "(1 0 -1 1)", "termination": "half a plane of Al, with Sc at 0.50 Å beneath it as cut"}, "method": {"name": "r²SCAN on a slab", "program": "dft", "known_error": "In our r²SCAN tests, work functions were 0.2 eV too low on average and up to 0.7 (37 faces of 16 crystals), and five elements' mean surface energies within 21% of measurement; compounds' are untested."}, "notes": ["The surface stress is rough: in our test on one face of a metal, it went from 0.8 to 1.9 N/m with the mesh and the thickness.", "The cut leaves half of one plane on each side, and a face that ends in a whole plane can have very different values.", "The cut breaks 23.0 Sc–Ru (2.74 to 2.86 Å), 14.4 Sc–Sc (3.13 to 3.38 Å), 11.5 Sc–Al (2.84 to 2.90 Å) and 8.6 Ru–Al (3.19 Å) bonds per nm², for the two new faces together.", "The slab is bare and stoichiometric. A learned potential (PET-OMat) chose its cut and starting positions, from which r²SCAN relaxed it. A reconstruction may have been missed, and no other thickness was tried."], "caution": "Some of these results are doubtful; see the notes after them.", "structure": {"cell": {"a": 4.569, "c": 22.464}, "sites": [["Sc", "6c", 0, 0, 0.1197], ["Sc", "6c", 0, 0, 0.371], ["Ru", "3a", 0, 0, 0], ["Ru", "6c", 0, 0, 0.2468], ["Al", "3b", 0, 0, 0.5]], "relaxed_in": "r²SCAN", "starting_structure": "a guess, made by putting other elements into another crystal's structure, and relaxing or resizing it with learned potentials", "slab": {"atoms": 48, "thickness_A": 11.7, "surface_cell": {"a": 7.94, "b": 9.14, "gamma": 73.3}}}, "values": {"surface_energy_J_per_m2": 1.72, "work_function_eV": 3.51, "tensile_surface_stress_averaged_over_directions_N_per_m": 1.6, "outer_atoms_move_out_from_slab_middle_A": {"Al": 0.02}}, "ground_state": {"method": "r²SCAN", "program": "dft", "energy_above_hull_meV_per_atom": 3, "magnetic_order": "none"}, "notes_on_the_results": {"notes": ["Relaxing forms new Ru–Al bonds of 2.54 Å in place of severed ones.", "It moves Al atoms by up to 2.6 Å, so the values are of a face that has rearranged, and may no longer end as it was cut.", "Another cut of this face gives 1.72 J/m², as the mean of its two sides.", "The remaining notes are on the crystal's structure and ground state.", "Learned potentials relaxed some other structures of this formula and put them higher, and DFT didn't calculate them, so one may still be lower."]}, "run_times": {"this_property": ["The learned potential PET-OMat, first guess at the structure, which DFT may not use (8 atoms): 7 s on 4 vCPUs (AMD EPYC).", "The learned potential PET-OMat, screening and relaxations of candidate slabs, 3 runs (at most 112 atoms): from 40 s (1 face) to 4.2 min (14 faces) on 16 vCPUs (AMD EPYC), summing to 5.7 min.", "r²SCAN relaxation in a fixed cell, 7 runs (cell with vacuum): from 19 s (16 atoms, 64 k-points, 5 steps) to 6.0 min (48 atoms, 20 k-points, 12 steps) on 16 vCPUs (Intel Xeon), summing to 14 min.", "r²SCAN single point, 10 runs: from 41 s (24 atoms, 84 k-points, cell with vacuum) to 2.9 min (48 atoms, 42 k-points, cell with vacuum) on 16 vCPUs (Intel Xeon), summing to 13 min.", "r²SCAN single point, 3 runs: from 41 s (16 atoms, 144 k-points, cell with vacuum) to 1.8 min (8 atoms, 1,428 k-points) on 4 vCPUs (Intel Xeon), summing to 3.4 min.", "Together these used 9.0 vCPU-hours.", "These runs were for 7 cuts of its faces together."]}}